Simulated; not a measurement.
{"formula": "MnSb2S4", "space_group": "Pnma", "property": "lattice thermal conductivity", "of": {"temperature_K": 600}, "method": {"name": "the phonons' Boltzmann equation with three-phonon, four-phonon and isotope scattering but none by spins, and wave-like tunnelling between branches, on forces from r²SCAN", "program": "The DFT code, phono3py 4.13 and FourPhonon 1.3, with our own scripts for the force constants", "known_error": "In our tests near 300 K, some in PBEsol, crystals that were too anharmonic for this method or had imaginary modes came out at 0.3 to 4 times the measured value."}, "notes": ["An element's sites are numbered in the order in which the structure lists them.", "Wavevectors q are in the reciprocal axes of the conventional cell.", "The values leave out spin–orbit coupling.", "The remaining notes are on the crystal's structure and ground state.", "A real form can lie above another if it is made at high pressure or temperature. DFT can also misrank two forms, as r²SCAN puts rutile above anatase, and hcp Co above bcc.", "A non-collinear magnetic order, of which none was calculated, may be lower.", "r²SCAN can choose the wrong magnetic order, or give one to a crystal that really has none."], "caution": "Some of these results are doubtful; see the notes after them.", "values": {"conductivity_W_per_m_K": null}, "structure": {"cell": {"a": 11.601, "b": 3.811, "c": 14.648}, "sites": [["Mn", "4c", 0.1838, 0.25, 0.1644], ["Sb", "4c", 0.0412, 0.25, 0.6183], ["Sb", "4c", 0.3583, 0.25, 0.4433], ["S", "4c", 0.0744, 0.25, 0.3149], ["S", "4c", 0.1964, 0.25, 0.7284], ["S", "4c", 0.2735, 0.25, 0.007], ["S", "4c", 0.4547, 0.25, 0.5948]], "relaxed_in": "r²SCAN", "starting_structure": "a measured one from the Crystallography Open Database"}, "ground_state": {"method": "r²SCAN", "program": "dft", "energy_above_hull_meV_per_atom": 12, "magnetic_order": "antiferromagnetic"}, "notes_on_the_results": {"notes": ["The conductivity isn't settled, since at 600 K the calculated widths of its phonons are on average 11.1% of their frequencies, and we trust this perturbation theory only up to 8%. The fitted force constants give no imaginary phonon.", "The solution itself came to 0.80 W/(m K), as a mean over directions. That and the figures below may be far off, and count as no values. In our tests, crystals that were too anharmonic mostly came out at 0.4 to 0.9 times their measured conductivities, but CuI at 4 times. The force constants were fitted to the forces in 26 randomly displaced supercells, with Born charges found by perturbation theory with PBEsol+U, on the crystal as relaxed in that, with a U of 3.9 eV on Mn.", "By direction, the solution came to 0.56 W/(m K) along a, 1.39 along b and 0.45 along c.", "The forces are those of the antiferromagnetic state that was calculated, at 0 K. Its spins then have less symmetry than the crystal, so the fit averages the force constants over their domains, and misses the harmonic forces by 0.5%. Heat that the spins carry is left out, and so is their scattering of phonons. That scattering would lower the lattice's part, above all where the spins are disordered. In our test at 300 K, MnF₂, MnO and MnTe, and NiO and Fe₂O₃ with a U, came out at 0.7 to 1.4 times their measured conductivities, but Cr₂O₃ at 3.4 times.", "The heat capacity is 1.76 MJ/(m³ K). In displacements as large as classical thermal motion's, the cubic forces are 27% of the harmonic ones. The strongest bonds set that figure, which says little of a loosely held atom. Over all the modes, most of which carry little heat, the phonons' widths are on average 11.1% of their frequencies. Four-phonon collisions make 16% of the scattering of those that carry the heat.", "Half of the heat is carried by phonons below 35 cm⁻¹, and nine tenths below 92, in a spectrum that reaches 351. Half is carried by free paths of over 7.7 nm, in modes that hold 0.98% of the heat capacity. Half is carried by phonons that are faster than 1.8 km/s, and half by those that live longer than 4.5 ps. These medians follow whichever modes still carry the heat, so more scattering can raise them. Those figures are of the mean over directions. In the worst one, half of the heat is carried by modes that hold 0.06% of the heat capacity, and the carriers' velocities have a median component that way of 1.3 km/s, and their lifetimes a median of 14 ps. In the best, those are 1.4%, 1.6 km/s and 2.8 ps.", "By frequency, in steps of 20 cm⁻¹ from zero, the shares of the heat are 26, 30, 21, 9, 6, 2, 1 and 1%, with 4% above 160. By branch, counted from the lowest at each wavevector, the first 6 carry 26, 16, 12, 4, 5 and 4%, and the other 78 together 32%.", "These are the 8 modes with the largest shares of the heat on this mesh of 195 wavevectors, each with its number of equivalent wavevectors, its frequency, speed and lifetime, and their joint share: branch 3 at q = (1/5, 0, 0), ×2, 17 cm⁻¹, 2.9 km/s, 21 ps, 3.1%; branch 3 at q = (0, 0, 1/3), ×2, 19 cm⁻¹, 2.3 km/s, 18 ps, 2.6%; branch 1 at q = (1/5, 0, 0), ×2, 12 cm⁻¹, 1.9 km/s, 37 ps, 2.6%; branch 1 at q = (0, 0, 1/3), ×2, 15 cm⁻¹, 1.8 km/s, 25 ps, 2.5%; branch 1 at q = (1/5, 0, 1/3), ×4, 14 cm⁻¹, 1.4 km/s, 26 ps, 2.4%; branch 1 at q = (1/5, 1/13, 1/3), ×8, 21 cm⁻¹, 1.9 km/s, 8.4 ps, 2.2%; branch 1 at q = (0, 1/13, 0), ×2, 14 cm⁻¹, 2.1 km/s, 20 ps, 2.1%; branch 2 at q = (1/5, 1/13, 0), ×4, 18 cm⁻¹, 2.0 km/s, 14 ps, 2.1%. The modes nearest Γ also stand for the longer waves that the mesh misses, so their shares, and those of the lowest frequencies, depend on the mesh. The four-phonon rates are sampled at random, so the lifetime and share of a mode that is scattered mostly that way can be far off.", "It would be 14% higher without four-phonon scattering, the same with one isotope of each element, and 1% lower by relaxation times, which treat every collision as resisting the flow. Tunnelling between modes gives 35% of it, or 0.28 W/(m K), which is left out of the shares of the heat above. Our own correction for the longest sound waves, which phono3py's mesh samples poorly, gives 9% of the conductivity. In grains of 100 nm, whose walls scatter every phonon, it is 0.73 W/(m K), or 91% as much. Of the heat in those grains, tunnelling aside, half is carried below 40 cm⁻¹ and nine tenths below 95, and the lowest three branches carry 49%. With the bulk crystal's tunnelling, the conductivity within such a grain is 0.50 W/(m K) along a, 1.31 along b and 0.38 along c. Tunnelling isn't calculated again for the mean values without four-phonon scattering, with one isotope of each element and in grains, but is held at 0.28 W/(m K).", "By the fitted force constants, the lowest optical mode at Γ is 35 cm⁻¹, moving the atoms mostly along b, with 73% of its kinetic energy on Sb (61% on Sb2 and 12% on Sb1) and 17% on S; and the lowest mode of the waves that double the cell, at q = (0, 0, 1/2), is 21 cm⁻¹, moving the atoms mostly along a, with 59% of its kinetic energy on Sb (32% on Sb1 and 27% on Sb2), 28% on S and 12% on Mn. Under 40 cm⁻¹ the fit can be off by tens of cm⁻¹, and can hide a weak instability.", "At 600 K its phonons are strongly damped. Heat then also shifts their frequencies, which is left out, and can change the value by a third or more.", "Its harmonic spectrum, by frozen waves, leaves it unsettled whether any mode is imaginary.", "The remaining notes are on the crystal's structure and ground state.", "Another structure of this formula, one from the Materials Project in space group C2/m, lies 9 meV per atom below the crystal.", "Without a U, the gap in r²SCAN of a compound with moments on an open d shell can be several times too narrow."]}, "run_times": {"this_property": ["Drawing of randomly displaced supercells: 4 s on 4 vCPUs (AMD EPYC).", "r²SCAN single point, 30 runs (spin-polarised): from 79 s (224 atoms, 1 k-point) to 7.3 min (280 atoms, 4 k-points) on 16 vCPUs (AMD EPYC), summing to 90 min.", "PBEsol+U single point, 2 runs (56 atoms, spin-polarised): 35 s (12 k-points) and 1.9 min (40 k-points) on 16 vCPUs (AMD EPYC).", "PBEsol+U relaxation (56 atoms, 12 k-points, spin-polarised, 11 steps): 1.8 min on 16 vCPUs (AMD EPYC).", "PBEsol+U single point with band energies, 3 runs (56 atoms, 40 k-points, spin-polarised): from 2.8 min (bands at 68 k-points) to 4.2 min (bands at 69 k-points) on 16 vCPUs (AMD EPYC), summing to 10 min.", "PBEsol+U DFPT permittivity and Born charges with their ground state (56 atoms, 24 k-points, spin-polarised): 91 min on 32 vCPUs (Intel Xeon).", "phono3py and FourPhonon, phonon Boltzmann transport with three-phonon scattering and randomly sampled four-phonon processes, after a fit of force constants to given forces (28 atoms, 195 three-phonon q-points): 6.5 min on 16 vCPUs (Intel Xeon).", "Together these used 78 vCPU-hours."]}}